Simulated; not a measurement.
{"formula": "Ca5Cu", "space_group": "Pmma", "property": "plasma frequency and Fermi velocity", "method": {"name": "r²SCAN", "program": "The DFT code and BoltzTraP2 26.3.1", "known_error": "In our tests on 28 metals, its plasma frequencies missed the measured ones by 13% in the median and were mostly too high, most of all in the magnets Fe and FeSn, at 1.7 and 2.6 times the measured."}, "notes": ["BoltzTraP2 interpolated the bands from 4158 irreducible k-points. The sums over the Fermi surface are at 300 K, without spin–orbit coupling. The plasma frequency is Drude's, unscreened. All electrons are taken to have one mean free path λ, which isn't calculated. Correlations that make electrons heavier are left out.", "These are the figures of the magnetic order that is given, and can change much with that order."], "caution": "The crystal's structure or ground state is in some doubt; see the notes after the results.", "values": {"plasma_frequency_eV": 2.62, "rms_fermi_velocity_1e5_m_per_s": 3.46, "resistivity_times_mean_free_path_1e-16_ohm_m2": 26.5, "lowest_plasma_frequency_eV": 2.39, "highest_plasma_frequency_eV": 3.04, "resistivity_times_mean_free_path_along_best_axis_1e-16_ohm_m2": 19.5, "resistivity_times_mean_free_path_along_worst_axis_1e-16_ohm_m2": 32.7, "spin_polarisation_of_current_percent": 14}, "structure": {"cell": {"a": 10.921, "b": 4.237, "c": 9.381}, "sites": [["Ca", "2a", 0, 0, 0], ["Ca", "2e", 0.25, 0, 0.4012], ["Ca", "2f", 0.25, 0.5, 0.0551], ["Ca", "4j", 0.0765, 0.5, 0.6881], ["Cu", "2e", 0.25, 0, 0.8206]], "relaxed_in": "r²SCAN", "starting_structure": "a calculated one from the Alexandria database"}, "ground_state": {"method": "r²SCAN", "program": "dft", "energy_above_hull_meV_per_atom": 49, "magnetic_order": "ferromagnetic", "kind_of_order_is_decided_in_this_method": false}, "notes_on_the_results": {"notes": ["The plasma frequency is 3.04 eV along a, 2.40 along c and 2.39 along b, with a root mean square of 2.62.", "The resistivity times λ is 19.5 × 10⁻¹⁶ Ω m² along a, 32.2 along c and 32.7 along b, with a harmonic mean of 26.5.", "The mean plasma frequency is 1.98 eV for the majority spin and 1.72 eV for the minority spin, which add in squares. In these sums the two spins have 0.47 and 0.33 states per eV and atom, with root-mean-square velocities of 3.41 and 3.54 × 10⁵ m/s. With one relaxation time, the current's spin polarisation is 14%, in favour of the majority spin.", "The remaining notes are on the crystal's structure and ground state.", "The magnetic order is undecided, since a rougher run with opposed spins, which are slight within the atomic spheres, ended near or below parallel spins and wasn't followed up. DFT often gives a metal weak moments that the real one lacks, so this one's may not be real."]}, "run_times": {"this_property": ["r²SCAN single point with band energies, 18 runs (12 atoms, 216 k-points, spin-polarised): from 56 s (bands at 46 k-points) to 1.9 min (bands at 508 k-points) on 16 vCPUs (AMD EPYC), summing to 26 min.", "BoltzTraP2, band interpolation and Boltzmann transport, 5 runs (12 atoms): from 3 s (19 bands, 46 irreducible k-points) to 14 s (20 bands, 1,526 irreducible k-points) on 4 vCPUs (AMD EPYC), summing to 31 s.", "BoltzTraP2, band interpolation and Boltzmann transport (12 atoms, 20 bands, 4,158 irreducible k-points): 78 s on 32 vCPUs (AMD EPYC).", "Together these used 7.7 vCPU-hours."]}}